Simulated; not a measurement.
{"material": "amorphous Sn₆₃Zn₂₆In₁₁ oxide", "nominal_atomic_percent": {"In": 4.1, "O": 62.76, "Sn": 23.46, "Zn": 9.68}, "how_its_cells_were_made": "The learned potential PET-MAD-S 1.6 cooled 6 melts of about 100 atoms (starting temperature 3300 to 3900 K) at 73 to 85 K/ps, with its pressure corrected to DFT's, to 45% of their starting temperature, and then to 300 K in a few ps. VASP, in r²SCAN+rVV10 without spin, then relaxed each glass's atoms and volume at 0 K. Springs kept the hot anions from pairing. So fast a quench leaves more disorder than a real glass has, and the composition may really crystallise or unmix.", "cell": "Number 4 of 6. One cell's values scatter about the glass's.", "atoms_in_the_cell": {"In": 4, "O": 61, "Sn": 23, "Zn": 9}, "structure": {"method": "A learned potential's quench, last relaxed in r²SCAN+rVV10 by our DFT code.", "cubic_cell_side_angstrom": 10.685, "positions_angstrom": {"In": [[2.06, 1.35, 9.3], [7.02, 6.75, 5.3], [7.8, 10.03, 1.6], [2.23, 7.09, 3.01]], "O": [[2.22, 2.32, 5.13], [1.31, 9.02, 2.21], [2.08, 3.71, 1.62], [1.53, 8.26, 9.96], [8.76, 5.86, 4.16], [9.97, 2.22, 5.34], [2.41, 5.27, 7.76], [5.81, 9.1, 1.32], [6.2, 5.23, 4.24], [0.47, 7.45, 7.5], [6.34, 0.81, 9.29], [5.19, 5.7, 7.09], [9.04, 2.02, 1.36], [9.36, 0.99, 8.3], [8.71, 10.44, 10.46], [3.87, 4.89, 10.1], [9.51, 5.22, 8.71], [0.73, 0.52, 10.6], [4.6, 3.27, 5.96], [4.44, 2.22, 0.15], [4.18, 7.84, 3.77], [6.19, 3.89, 1.3], [0.27, 3.2, 10.22], [4.13, 2.85, 3.34], [0.78, 2.52, 7.81], [4.03, 7.67, 8.98], [1.06, 5.52, 10.1], [1.6, 10.63, 7.7], [6.45, 0.96, 1.27], [0.61, 6.45, 1.81], [8.11, 3.25, 3.81], [3.42, 0.4, 2.08], [4.35, 0.23, 6.53], [3.66, 10.55, 9.65], [6.7, 8.75, 9.09], [4.21, 5.43, 2.51], [7.74, 6.48, 7.22], [9.27, 8.56, 1.99], [0.24, 5.0, 6.31], [0.77, 7.57, 4.54], [2.66, 5.59, 4.67], [10.65, 10.38, 5.51], [2.87, 8.13, 6.54], [3.36, 7.39, 1.12], [6.81, 5.99, 9.55], [8.21, 3.04, 9.73], [5.84, 8.34, 6.23], [6.92, 6.62, 1.97], [9.36, 7.59, 10.18], [5.46, 10.52, 4.26], [3.44, 2.38, 8.24], [10.64, 3.77, 3.22], [7.98, 8.39, 4.49], [9.03, 9.02, 7.57], [2.75, 10.41, 4.63], [5.94, 3.45, 8.68], [0.64, 1.03, 3.05], [8.94, 5.03, 1.22], [8.3, 0.26, 3.51], [8.21, 3.79, 6.61], [7.35, 0.43, 6.68]], "Sn": [[7.26, 10.12, 5.02], [0.96, 1.28, 6.22], [4.06, 3.85, 1.23], [4.14, 9.16, 5.38], [4.04, 1.39, 4.85], [4.21, 4.16, 7.94], [6.49, 2.44, 10.54], [5.83, 7.28, 8.18], [4.71, 0.09, 0.7], [9.56, 4.25, 5.06], [2.76, 6.6, 10.05], [7.5, 4.75, 2.63], [9.7, 1.58, 10.23], [0.23, 4.54, 1.16], [5.1, 7.37, 2.05], [1.65, 6.54, 6.15], [0.63, 4.38, 8.44], [9.35, 7.19, 8.25], [7.61, 4.53, 8.37], [7.84, 10.28, 8.61], [9.51, 1.84, 3.24], [0.15, 8.19, 0.75], [4.35, 4.56, 4.44]], "Zn": [[1.73, 2.73, 3.28], [2.78, 9.14, 8.48], [0.21, 9.36, 7.11], [4.81, 0.94, 8.2], [9.65, 7.61, 3.66], [8.58, 1.92, 6.8], [7.97, 6.56, 0.32], [1.65, 0.21, 1.56], [0.99, 9.82, 3.98]]}}, "density": {"method": "The volume that VASP's r²SCAN+rVV10 gave after the learned potential's quench.", "known_error": "It was 4% from the measured density (root mean square) in 45 oxide glasses and dense films.", "g_per_cm3": 6.47}, "thermal_conductivity": {"method": "Calculated by the harmonic theory of Allen and Feldman, in r²SCAN+rVV10 without spin, by our plane-wave PAW DFT code. That relaxed the cell's atoms again at its volume, to 0.003 eV/Å, and found its force constants by perturbation theory, at 500 eV and Γ. They were interpolated to 4×4×4 wavevectors, with the long-ranged forces of the Born charges. A mode's diffusivity sums its couplings to the others by the heat flux, and we gave that sum's delta function a Gaussian's standard deviation of 1.1 meV, which is four spacings of the lower half of the modes. The modes have Bose–Einstein statistics, and the structure is frozen at every temperature. Anharmonicity, the long free paths of sound waves, any electrons' heat and a film's interfaces are left out.", "known_error": "It usually reads low, and it failed its check on films. For about 55 bulk oxide glasses at room temperature, it gave a median 0.8 of the measured value, and 0.65 to 1.1 for eight in ten. About a quarter of those were measured as diffusivities, which we multiplied by our own heat capacities. For 19 oxide and nitride films the median was 0.8 too, but that range was 0.5 to 1.6, and it predicted the changes between one laboratory's films no better than assuming none. In–Zn and In–Ga–Zn oxides read 0.45 to 0.75, and no oxide of Hf or Zr could be checked. Other temperatures are nearly unchecked, and the cold values can be much lower still, as Si₃N₄'s was at 100 K.", "at_300_k_w_per_m_k": 0.792, "along_x_y_and_z_at_300_k_w_per_m_k": [0.792, 0.831, 0.754], "by_temperature_w_per_m_k": {"100 K": 0.444, "150 K": 0.585, "200 K": 0.68, "250 K": 0.746, "300 K": 0.792, "400 K": 0.849, "500 K": 0.88, "600 K": 0.898}}, "dielectric_response": {"method": "Perturbation theory in r²SCAN+rVV10 by our DFT code, on a shifted 2×2×2 mesh, with the ions' part from the harmonic modes at Γ. One soft mode can dominate that part in a cell.", "known_error": "These weren't themselves checked against measurements. In 356 oxide cells both constants were a median 2% above those of a method in VASP, whose static constant erred by about 25% against measured oxides. That one was 1.6 to 1.8 times too high for five of nine films with much La or Zr, and only 0.4 to 0.6 of the four highest measured constants, those of Nb₂O₅, SrTa₂O₆, LaLuO₃ and a bismuth borate.", "electronic_dielectric_constant": 4.35, "static_dielectric_constant": 16.0, "mean_born_charges_e": {"In": 3.33, "O": -2.08, "Sn": 4.09, "Zn": 2.2}}, "run_times": ["r²SCAN+rVV10 relaxation, perturbation theory with a field and Allen–Feldman sums in our DFT code (97 atoms): 646 s on 16 vCPUs (AMD EPYC)."]}